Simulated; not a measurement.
{"material": "amorphous SiO₂/largely crystalline HfO₂ with an oxide layer of 50% Tc and 50% Yb", "family": "dipole layers between amorphous silica and largely crystalline hafnia", "design": {"dopant": "Tc", "codopant": "Yb", "share": 50}, "added_cations_1e14_per_cm2": {"Tc": 3.63, "Yb": 3.63}, "method": "Learned potentials made this structure. NEP89 quenched the two films, and PET-MAD relaxed them, and then, with every mass set to 25 u, melted the middle of the stack at 5000 K, held it at 3200 K for 4.5 ps, cooled it to 1400 K in 9 ps and then to 100 K, and relaxed it. r²SCAN in VASP at 420 eV (PAW, Γ point, dipole correction) then relaxed it for up to 12 steps, towards 0.12 eV/Å. Atoms tagged 0 stayed where the potentials put them, and those tagged 2 moved as one body. A threshold shift is the vacuum step of a blank, which is the same stack with a layer of HfO₂, less this stack's. The learned potential is poor for open 4f shells, so it melted Lu in place of Yb, and only the DFT relaxation tells the two apart. There Yb is trivalent, with its 4f electrons held in the core, so their levels are left out of the gap. In trials with Tc alone, no chain of bonds joined the silica to the hafnia in 8 of 11 cells. The shift of such a cell is that of two separate faces with the oxide between them, and not of a bonded gate stack. Our DFT code has no PAW file of Eu, Gd or Yb with 4f in the core, so VASP calculated these cells. The undoped ones are our DFT code's.", "check_against_measurements": "This method missed its check: for six elements, differences between mean shifts were 0.32 V off, where 0.25 was allowed and predicting no change gives 0.44. That supports a large change's direction, and not its size. The other quantities are unchecked. No measured shift was compared for Tc. No measured shift was compared for Yb.", "limits": "There is no silicon channel, gate metal or fixed charge, and the layer was put at the interface by hand. The potentials have no explicit long-range electrostatics. PET-MAD's energies favour large dipoles more than r²SCAN's do, so it probably exaggerates differences between layers. The slab's free faces can set its gap. The melt's height is fixed by an assumed volume for each oxide, which the added thickness mostly repeats.", "note": "This is one small glass. Its step scatters from glass to glass by 0.6 to 1.2 V, depending on the layer, so only the mean of many is a prediction. A state's shares are of its weight inside VASP's PAW spheres, and another division would give other shares.", "zero_of_the_shifts": "The blank only adds HfO₂ to HfO₂, which should shift nothing, yet its vacuum step lies 0.26 ± 0.05 V from that of the stack with no layer, for an unknown cause. So the zero of these shifts is unsure by about that much, and those from the blank were mostly more negative than the measured ones.", "r2SCAN": {"vacuum_step_hafnia_less_silica_eV": -1.276, "slab_gap_eV": 0.802, "highest_filled_state_shares": {"O": 0.92, "Si": 0.0, "Hf": 0.07, "Tc": 0.0, "Yb": 0.01}, "lowest_empty_state_shares": {"O": 0.37, "Si": 0.0, "Hf": 0.01, "Tc": 0.6, "Yb": 0.02}, "threshold_shift_V": -0.399, "largest_force_left_eV_per_angstrom": 0.639, "dopants": {"Tc": {"effective_coordination_number": 4.11, "oxygen_bond_angstrom": 1.743, "share_of_its_oxygens_on_Si": 0.28, "share_of_its_oxygens_on_Hf": 0.28}, "Yb": {"effective_coordination_number": 4.89, "oxygen_bond_angstrom": 2.195, "share_of_its_oxygens_on_Si": 0.43, "share_of_its_oxygens_on_Hf": 0.29}}, "Si_O_Si_bridges": 43, "oxygens_on_one_Si": 11, "O_O_bonds": 0}, "structure_from_the_learned_potentials": {"cell_angstrom": [10.5, 10.5, 31.0], "elements": "O O O Si O O O Si Si Si O O O O Si O O O O O O O O O O Si Si O O O Si Si O Si O O Si O O O Si Si Si O Si O O Si O O O O O O O O Si O Si O O Si Si O Si O Si Si O Si O O O Hf O O Hf O O Hf O O O Hf O O Hf Hf Hf O O Hf Hf O O O Hf Hf O O O O O O O Hf O Hf Hf Hf O O O O O O O Hf O O Hf O O Hf O Hf O O O Hf Hf O Hf O O O O O O O O Hf Hf O O O O Tc O Tc O O O O O Yb O O O O O Tc O O O Yb Tc O O O Yb Yb", "tags": "1001110110101101100000101001101011100010000010100111001000101100001101112212211111121222211122112122221221111212122211112211211111112121122221211111111111111111111111111111", "positions_angstrom": [[7.468, 0.044, 13.938], [8.244, 7.063, 5.31], [1.873, 1.411, 7.129], [1.936, 4.924, 12.912], [3.406, 5.564, 12.553], [2.737, 6.298, 10.19], [1.326, 9.439, 7.398], [6.864, 6.162, 11.05], [9.769, 2.645, 9.744], [7.905, 9.722, 8.605], [5.937, 2.482, 9.828], [9.821, 8.393, 6.588], [7.037, 4.897, 12.069], [1.909, 3.311, 12.731], [4.308, 3.884, 6.518], [2.64, 1.098, 11.568], [4.977, 4.663, 10.463], [9.495, 9.501, 8.935], [7.973, 9.884, 5.394], [5.726, 4.216, 5.795], [7.394, 2.097, 5.662], [3.8, 10.243, 7.623], [5.408, 1.642, 14.293], [7.485, 3.846, 7.711], [7.386, 5.851, 9.533], [7.238, 3.66, 6.098], [0.405, 1.994, 6.878], [0.5, 2.404, 10.73], [7.783, 7.39, 11.658], [1.698, 5.361, 7.865], [1.595, 8.978, 14.028], [2.68, 9.256, 8.246], [2.946, 3.514, 10.422], [2.93, 10.029, 11.328], [8.485, 1.82, 10.307], [7.784, 0.582, 7.724], [1.443, 4.853, 6.334], [3.001, 4.612, 5.824], [1.769, 4.924, 14.616], [8.394, 4.509, 5.32], [8.338, 4.94, 8.569], [3.43, 1.327, 7.518], [1.965, 6.646, 8.804], [0.536, 7.417, 8.861], [7.638, 4.447, 13.5], [4.382, 4.26, 8.122], [9.359, 4.206, 9.596], [0.031, 8.687, 7.99], [7.431, 8.528, 7.566], [2.402, 9.617, 9.829], [4.451, 9.621, 11.556], [9.17, 1.112, 15.478], [0.649, 3.451, 6.241], [0.347, 5.81, 5.531], [7.016, 10.176, 9.927], [4.195, 2.248, 6.431], [9.213, 5.822, 5.846], [9.158, 5.789, 7.473], [6.769, 1.484, 13.507], [9.852, 1.128, 5.998], [2.02, 9.292, 12.504], [2.015, 2.551, 11.297], [8.248, 0.815, 6.17], [3.086, 7.684, 8.185], [8.273, 8.459, 6.151], [10.147, 2.132, 8.274], [4.035, 5.828, 11.057], [4.418, 3.347, 9.538], [3.798, 1.894, 8.99], [6.935, 1.396, 10.384], [8.9, 5.317, 13.877], [5.351, 6.905, 11.191], [9.072, 1.035, 23.415], [5.148, 9.872, 24.115], [0.721, 2.153, 17.531], [3.874, 2.729, 25.313], [5.347, 6.192, 23.803], [1.665, 2.492, 22.31], [9.405, 7.89, 22.957], [2.203, 4.404, 21.677], [5.829, 3.444, 18.881], [1.932, 4.404, 17.341], [0.608, 10.109, 14.737], [2.768, 7.755, 25.059], [5.529, 8.191, 13.922], [0.98, 4.405, 23.62], [5.241, 2.659, 23.773], [7.702, 0.992, 24.951], [0.31, 6.401, 23.603], [4.947, 6.027, 21.707], [3.287, 9.38, 21.324], [7.245, 0.739, 21.533], [2.528, 4.408, 24.922], [3.328, 9.71, 25.508], [8.97, 3.83, 23.122], [7.063, 7.033, 22.723], [10.409, 2.603, 23.88], [2.272, 0.654, 21.644], [5.947, 8.14, 24.604], [6.796, 5.98, 25.3], [3.734, 4.312, 23.277], [6.262, 4.378, 23.396], [7.442, 3.017, 16.597], [8.662, 9.513, 24.913], [1.073, 8.35, 24.15], [5.038, 1.639, 19.032], [0.793, 3.943, 20.273], [8.216, 7.131, 21.035], [9.164, 4.023, 20.67], [7.923, 7.614, 24.474], [0.927, 8.683, 19.187], [9.07, 2.662, 25.432], [8.866, 0.392, 18.389], [1.397, 2.738, 25.485], [1.498, 6.164, 25.364], [1.052, 0.746, 23.944], [3.557, 7.369, 19.803], [1.974, 7.979, 20.664], [9.733, 5.894, 21.457], [9.083, 3.585, 18.73], [10.159, 9.842, 23.351], [3.801, 7.782, 23.401], [1.738, 6.384, 21.995], [5.566, 4.326, 20.696], [6.085, 0.049, 25.69], [1.925, 2.568, 19.115], [5.859, 9.505, 22.211], [0.894, 7.578, 14.172], [3.491, 4.038, 20.242], [10.06, 9.938, 19.816], [9.255, 2.151, 17.47], [5.44, 8.512, 16.657], [7.834, 4.306, 24.798], [4.656, 3.639, 16.302], [6.365, 0.931, 23.386], [6.436, 5.667, 17.319], [3.988, 6.494, 15.495], [6.595, 2.745, 25.281], [9.226, 6.038, 24.81], [3.751, 0.933, 23.437], [3.953, 6.02, 25.322], [4.918, 8.0, 21.182], [2.627, 1.128, 25.083], [7.452, 5.222, 20.521], [10.135, 3.662, 15.808], [7.717, 2.81, 13.509], [6.357, 0.269, 19.827], [1.343, 3.723, 15.897], [8.784, 9.936, 21.488], [9.206, 10.018, 14.72], [6.417, 7.902, 19.919], [2.186, 2.325, 15.341], [8.376, 2.235, 21.001], [3.41, 2.031, 17.837], [6.532, 1.017, 11.931], [4.197, 1.4, 15.961], [6.514, 4.795, 14.714], [8.801, 8.332, 19.431], [9.336, 9.15, 13.178], [3.046, 9.18, 15.001], [0.803, 9.638, 21.664], [6.25, 4.266, 16.424], [3.398, 1.402, 20.234], [0.899, 1.078, 20.024], [5.614, 2.54, 21.573], [7.081, 9.337, 18.448], [4.507, 8.063, 15.3], [0.746, 5.639, 12.154], [5.554, 0.588, 17.379], [8.706, 8.924, 15.901], [6.372, 9.115, 11.982], [9.813, 6.891, 12.895]]}, "structure_after_r2SCAN": {"cell_angstrom": [10.5, 10.5, 31.0], "elements": "O O O Si O O O Si Si Si O O O O Si O O O O O O O O O O Si Si O O O Si Si O Si O O Si O O O Si Si Si O Si O O Si O O O O O O O O Si O Si O O Si Si O Si O Si Si O Si O O O Hf O O Hf O O Hf O O O Hf O O Hf Hf Hf O O Hf Hf O O O Hf Hf O O O O O O O Hf O Hf Hf Hf O O O O O O O Hf O O Hf O O Hf O Hf O O O Hf Hf O Hf O O O O O O O O Hf Hf O O O O Tc O Tc O O O O O Yb O O O O O Tc O O O Yb Tc O O O Yb Yb", "tags": "1001110110101101100000101001101011100010000010100111001000101100001101112212211111121222211122112122221221111212122211112211211111112121122221211111111111111111111111111111", "positions_angstrom": [[7.313, 0.149, 14.095], [8.244, 7.063, 5.31], [1.873, 1.411, 7.129], [1.85, 5.004, 12.846], [3.34, 5.643, 12.544], [2.706, 6.315, 10.193], [1.326, 9.439, 7.398], [6.803, 6.159, 11.015], [9.75, 2.638, 9.738], [7.905, 9.722, 8.605], [5.906, 2.494, 9.892], [9.821, 8.393, 6.588], [6.91, 4.941, 12.083], [1.879, 3.391, 12.686], [4.308, 3.884, 6.518], [2.63, 1.15, 11.573], [4.939, 4.694, 10.464], [9.495, 9.501, 8.935], [7.973, 9.884, 5.394], [5.726, 4.216, 5.795], [7.394, 2.097, 5.662], [3.8, 10.243, 7.623], [5.208, 1.705, 14.114], [7.485, 3.846, 7.711], [7.362, 5.842, 9.518], [7.238, 3.66, 6.098], [0.405, 1.994, 6.878], [0.469, 2.401, 10.741], [7.725, 7.404, 11.605], [1.698, 5.361, 7.865], [1.456, 9.026, 13.958], [2.68, 9.256, 8.246], [2.91, 3.536, 10.376], [2.852, 10.073, 11.318], [8.465, 1.803, 10.28], [7.784, 0.582, 7.724], [1.443, 4.853, 6.334], [3.001, 4.612, 5.824], [1.599, 5.048, 14.522], [8.394, 4.509, 5.32], [8.338, 4.94, 8.569], [3.43, 1.327, 7.518], [1.965, 6.646, 8.804], [0.536, 7.417, 8.861], [7.522, 4.484, 13.514], [4.382, 4.26, 8.122], [9.34, 4.201, 9.608], [0.031, 8.687, 7.99], [7.431, 8.528, 7.566], [2.373, 9.649, 9.816], [4.35, 9.614, 11.615], [9.174, 1.265, 15.326], [0.649, 3.451, 6.241], [0.347, 5.81, 5.531], [6.98, 10.17, 9.902], [4.195, 2.248, 6.431], [9.213, 5.822, 5.846], [9.158, 5.789, 7.473], [6.643, 1.532, 13.479], [9.852, 1.128, 5.998], [1.848, 9.38, 12.439], [1.988, 2.591, 11.278], [8.248, 0.815, 6.17], [3.086, 7.684, 8.185], [8.273, 8.459, 6.151], [10.147, 2.132, 8.274], [3.998, 5.861, 11.056], [4.402, 3.357, 9.539], [3.798, 1.894, 8.99], [6.917, 1.384, 10.38], [8.848, 5.324, 13.752], [5.308, 6.948, 11.149], [8.852, 1.249, 23.054], [4.929, 10.086, 23.755], [0.563, 2.404, 17.324], [3.655, 2.943, 24.953], [5.128, 6.407, 23.442], [1.518, 2.706, 21.973], [9.172, 8.112, 22.612], [2.012, 4.636, 21.372], [5.646, 3.655, 18.454], [1.726, 4.61, 17.213], [0.481, 10.121, 14.724], [2.548, 7.969, 24.699], [5.46, 8.181, 13.857], [0.76, 4.619, 23.26], [5.022, 2.873, 23.412], [7.482, 1.207, 24.591], [0.091, 6.616, 23.242], [4.73, 6.224, 21.351], [3.101, 9.594, 20.966], [7.105, 0.971, 21.225], [2.308, 4.622, 24.562], [3.109, 9.924, 25.148], [8.76, 4.045, 22.768], [6.824, 7.245, 22.365], [10.19, 2.818, 23.519], [2.072, 0.828, 21.35], [5.728, 8.355, 24.244], [6.577, 6.194, 24.94], [3.514, 4.526, 22.917], [6.043, 4.592, 23.036], [7.207, 2.986, 16.444], [8.442, 9.728, 24.553], [0.854, 8.564, 23.79], [4.85, 1.804, 18.804], [0.59, 4.148, 20.006], [8.007, 7.365, 20.718], [8.969, 4.264, 20.385], [7.703, 7.828, 24.114], [0.776, 8.939, 18.838], [8.851, 2.876, 25.072], [8.713, 0.634, 18.137], [1.177, 2.952, 25.125], [1.279, 6.378, 25.004], [0.832, 0.96, 23.584], [3.377, 7.581, 19.468], [1.788, 8.194, 20.309], [9.51, 6.125, 21.142], [8.864, 3.877, 18.448], [9.94, 10.057, 22.991], [3.582, 7.996, 23.041], [1.514, 6.606, 21.648], [5.37, 4.588, 20.362], [5.866, 0.264, 25.33], [1.78, 2.799, 18.905], [5.648, 9.722, 21.865], [0.787, 7.613, 14.087], [3.296, 4.223, 19.919], [9.903, 10.158, 19.511], [9.076, 2.4, 17.278], [5.257, 8.602, 16.554], [7.614, 4.52, 24.438], [4.457, 3.805, 16.018], [6.145, 1.145, 23.026], [6.148, 5.84, 17.162], [3.853, 6.568, 15.398], [6.376, 2.959, 24.921], [9.007, 6.252, 24.45], [3.532, 1.147, 23.077], [3.733, 6.235, 24.962], [4.722, 8.219, 20.841], [2.408, 1.343, 24.723], [7.232, 5.432, 20.19], [9.905, 3.862, 15.686], [7.596, 2.843, 13.477], [6.239, 0.501, 19.518], [1.117, 3.872, 15.807], [8.614, 10.16, 21.167], [9.076, 10.13, 14.764], [6.235, 8.123, 19.597], [1.943, 2.484, 15.196], [8.225, 2.455, 20.666], [3.279, 2.337, 17.601], [6.568, 0.942, 11.924], [3.936, 1.568, 15.746], [6.5, 4.841, 14.767], [8.643, 8.554, 19.153], [9.092, 9.14, 13.295], [2.951, 9.215, 14.861], [0.616, 9.806, 21.339], [6.036, 4.299, 16.496], [3.224, 1.575, 19.952], [0.73, 1.283, 19.755], [5.445, 2.769, 21.141], [6.945, 9.544, 18.153], [4.391, 8.113, 15.186], [0.666, 5.695, 12.057], [5.252, 0.7, 17.163], [8.548, 9.167, 16.048], [6.281, 9.09, 11.907], [9.702, 6.931, 12.805]]}, "run_times": ["melt and quench of 2 cells with the learned potential PET-MAD, 64 runs (172 atoms): 3,918 to 6,129 s each on 4 vCPUs (AMD EPYC).", "r²SCAN relaxation in VASP, 125 runs (172 atoms): 1,512 to 23,569 s each on 16 vCPUs (AMD EPYC, Intel Xeon).", "HSE06 single point in VASP, 4 runs (172 atoms): 1,584 to 2,868 s each on 16 vCPUs (AMD EPYC).", "r²SCAN relaxation in VASP, with no result as it passed its time limit, 2 runs: 24,004 s each on 16 vCPUs (AMD EPYC)."]}